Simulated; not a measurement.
{"formula": "BeZnSn2As4", "space_group": "I-4", "property": "point defect", "of": {"defect": "Li on Zn's site"}, "method": {"name": "r²SCAN supercell at one k-point, searched from several starting structures in PBEsol, corrected for its size, and set against HSE06's band edges", "program": "VASP 6.6.1, with our DFT code for the band edges and the permittivity, and pydefect 0.10.1 for the correction", "known_error": "Twenty-four acceptors' levels were 0.26 eV from measured ones on average, and mostly too deep; formation energies were 0.5 eV off for Schottky and Frenkel pairs, nearly all in halides, and a like calculation of neutral oxygen vacancies was 0.8 eV off."}, "notes": ["Charges from +1 to −1 were calculated, in a supercell of 48 atoms whose images lie 10.7 Å apart. There, at one mean-value k-point, away from Γ, VASP relaxed eight defect structures with PBEsol, and then, with r²SCAN, the best at each charge that the defect held. A relaxation stops, often at its first step in the second functional, once it is predicted to gain under 4 meV more in the first or 8 meV in the second, and that gain is counted. One that runs out of steps may have up to 50 meV left. The size correction (after Kumagai and Oba) uses a static permittivity of 14.3 to 14.4 by axis.", "Only the nearest neighbours are listed, so longer bonds may be left out.", "The remaining notes are on the crystal's structure and ground state.", "With spin–orbit coupling a gap in r²SCAN is usually too narrow, so it needn't be nearer the real one than the gap without."], "values": {"host_band_gap_eV": 1.15, "stable_charges": [0, -1], "transition_levels": [{"charges": "0/-1", "above_valence_band_eV": 0.03, "below_conduction_band_eV": 1.12, "kind": "shallow acceptor"}], "formation_energy_with_fermi_level_at_valence_band_top_eV": {"0": 0.79, "-1": 0.81}, "formation_energy_with_fermi_level_in_mid_gap_eV": 0.24, "growth_for_these_energies": {"favours_the_defect": "most", "chemical_potentials_from_elements_at_0_K_eV": {"Li": -1.15, "Zn": -0.81}, "in_equilibrium_with": ["the phases into which the crystal would decompose, in its place", "solid ZnSnAs₂ from the Materials Project", "solid Li₃As₁₁ (structure by analogy)", "solid LiSn₂As₃ from Alexandria", "solid Li₂SnAs₂ (structure by analogy)"]}}, "structure": {"cell": {"a": 5.73, "c": 11.554}, "sites": [["Be", "2a", 0, 0, 0], ["Zn", "2c", 0, 0.5, 0.25], ["Sn", "2b", 0, 0, 0.5], ["Sn", "2d", 0, 0.5, 0.75], ["As", "8g", 0.2119, 0.2362, 0.1197]], "relaxed_in": "r²SCAN", "starting_structure": "a calculated one from the Open Quantum Materials Database"}, "ground_state": {"method": "r²SCAN", "program": "our DFT code", "energy_above_hull_meV_per_atom": 5, "magnetic_order": "none"}, "notes_on_the_results": {"notes": ["Aligned by the mean electrostatic potential, HSE06's valence-band top lies 0.19 eV below r²SCAN's, and its conduction-band bottom 0.17 eV above r²SCAN's, whose gap is 0.79 eV with the supercell's settings. These values leave out spin–orbit coupling, which narrows the ground state's gap by 0.11 eV. Unless it is said below, a deep level stays put while those edges move, so its depth changes by that edge's shift.", "The level (0/−1) is shallow: no deeper state of its hole was found by a search that began in PBEsol, and a hydrogen-like model with a calculated band mass of 0.39 free-electron masses binds it by roughly 0.026 eV.", "At a charge of −1, it has 4 As at 2.46 Å, where Zn had 4 As at 2.45 Å.", "These energies put the crystal 5 meV per atom above its competing phases of other formulas, which is within the functional's error, so it is taken as level with them, which narrows the chemical potentials' range or fixes them.", "With the Fermi level less than 0.33 eV below the conduction-band bottom its energy is below zero, so it would form until it had pushed the Fermi level back.", "The remaining notes are on the crystal's structure and ground state.", "At its size, the gap in r²SCAN is typically 20 to 40% too narrow, by our tests, and can be under half the real one."]}, "run_times": {"this_property": ["Our DFT code, r²SCAN single point (8 atoms, 4×4×4 k-mesh): 10 s on 4 vCPUs (Intel Xeon Platinum 8488C).", "Our DFT code, HSE06 single point with band energies (8 atoms, 75 k-points, bands at 2 k-points): 56 s on 16 vCPUs (AMD EPYC).", "Our DFT code, r²SCAN single point with band energies (8 atoms, 5×5×5 k-mesh, bands at 4 k-points): 11 s on 4 vCPUs (Intel Xeon Platinum 8488C).", "Our DFT code, r²SCAN DFPT Γ-point phonons, permittivity and Born charges with their ground state (8 atoms, 200 k-points, further k-points of its own for the field's response): 5.3 min on 4 vCPUs (Intel Xeon 6975P-C).", "pydefect, finite-size charge corrections, 7 runs: 2 to 3 s each on 4 vCPUs (Intel Xeon), summing to 16 s.", "Its runs, timed or not, include those on the perfect crystal, and any on an element, but not those behind its hull of competing phases."]}}